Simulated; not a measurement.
{"formula": "Y3Mg3PdCuZn", "space_group": "P-6", "property": "orbital make-up of the electronic states", "method": {"name": "r²SCAN, with Löwdin's projections of the states", "program": "our DFT code", "known_error": "In our tests on 61 crystals, our DFT code and VASP agreed within 0.05 eV on a centre and 1 point on a share nine times in ten, but another choice of orbitals often changes a share by 10 to 60% of itself, and typically moves a centre by 0.1 eV, or by 0.3 for an early metal's d and 0.7 for a metal's p."}, "notes": ["Our DFT code projects the states on free atoms' orbitals, made orthogonal by Löwdin's method, and our own script averages over energy, so counts and shares are approximate.", "A shell's centre is the mean energy of the middle 80% of its filled states, over all its element's atoms, and its marks are the means around their 10% and 90% points. Its count includes its share of the bonds, so a formally empty shell has one too.", "In our tests against measurement (in arXiv:1505.05245 and arXiv:2007.11150), r²SCAN put the d states of Zn and Cd 1.6 to 3.2 eV too high.", "Energies are from the Fermi level, and states are counted down to −12 eV, or −17 for Y 4d and Zn 3d. A shell may have gaps between its marks, so its centre is a mean and needn't be a level. Weight in a distant band can pull a mark far out, and the centre too.", "Densities of states are of both spins, and are converged to about 5%, except beside narrow peaks and in dips. Those at the Fermi level are averaged over about 0.1 eV, so beside a steep edge they take in its tail.", "The rest of the states lies in shells that aren't named, such as most elements' outer s, or in no orbital, as between the atoms. Most metals' empty p shells aren't projected on, so their neighbours' counts and shares take in part of that weight.", "The d shell of Y is wide enough to take in part of the neighbours' states, so its weight in the filled states and at the Fermi level can be too high."], "structure": {"cell": {"a": 7.545, "c": 3.997}, "sites": [["Y", "3j", 0.3233, 0.0741, 0], ["Mg", "3k", 0.0914, 0.6632, 0.5], ["Pd", "1b", 0, 0, 0.5], ["Cu", "1c", "1/3", "2/3", 0], ["Zn", "1f", "2/3", "1/3", 0.5]], "relaxed_in": "r²SCAN", "starting_structure": "a calculated one from the Open Quantum Materials Database"}, "values": {"filled_shells": {"Y 4d": {"electrons_per_atom": 2.4, "centre_eV": -1.66, "lower_mark_eV": -4.1, "upper_mark_eV": -0.2}, "Pd 4d": {"electrons_per_atom": 9.3, "centre_eV": -3.48, "lower_mark_eV": -3.8, "upper_mark_eV": -2.8}, "Cu 3d": {"electrons_per_atom": 9.8, "centre_eV": -3.12, "lower_mark_eV": -3.4, "upper_mark_eV": -2.8}, "Zn 3d": {"electrons_per_atom": 9.9, "centre_eV": -7.2, "lower_mark_eV": -7.2, "upper_mark_eV": -7.2}}, "states_at_the_fermi_level_per_eV_per_atom": 0.76, "mean_states_per_eV_per_atom_in_ranges_from_the_fermi_level": {"−1.5 to 0 eV": 0.54, "−0.3 to 0 eV": 0.85, "0 to 0.3 eV": 0.75, "0 to 1.5 eV": 0.62}, "shares_at_the_fermi_level_percent": {"Y 4d": 58, "Pd 4d": 2, "Cu 3d": 1, "the rest": 39}, "states_at_the_fermi_level_per_eV_per_atom_of_its_element": {"Y 4d": 1.33, "Pd 4d": 0.12, "Cu 3d": 0.076, "Zn 3d": 0.014}}, "ground_state": {"method": "r²SCAN", "program": "our DFT code", "energy_above_hull_meV_per_atom": 3, "magnetic_order": "none"}, "notes_on_the_results": {"notes": ["Within 1.5 eV of the Fermi level the density of states, per eV and atom and averaged over about 0.1 eV, is highest (0.98) at the upper end of that range. Within 1.5 eV of the Fermi level it is lowest (0.25) at −1.30 eV."]}, "run_times": {"this_property": ["Our DFT code, r²SCAN single point with density of states (9 atoms, 324 k-points, 1,700-point k-mesh for the density of states): 28 s on 16 vCPUs (AMD EPYC)."]}}